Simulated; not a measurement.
{"formula": "ZrAgSn2", "space_group": "P4/nmm", "property": "orbital make-up of the electronic states", "method": {"name": "r²SCAN, with Löwdin's projections of the states", "program": "our DFT code", "known_error": "In our tests on 61 crystals, our DFT code and VASP agreed within 0.05 eV on a centre and 1 point on a share nine times in ten, but another choice of orbitals often changes a share by 10 to 60% of itself, and typically moves a centre by 0.1 eV, or by 0.3 for an early metal's d and 0.7 for a metal's p."}, "notes": ["Our DFT code projects the states on free atoms' orbitals, made orthogonal by Löwdin's method, and our own script averages over energy, so counts and shares are approximate.", "A shell's centre is the mean energy of the middle 80% of its filled states, over all its element's atoms, and its marks are the means around their 10% and 90% points. Its count includes its share of the bonds, so a formally empty shell has one too.", "Energies are from the Fermi level, and states are counted down to −12 eV, or −17 for Zr 4d, Sn 5s and Sn 5p. A shell may have gaps between its marks, so its centre is a mean and needn't be a level. Weight in a distant band can pull a mark far out, and the centre too.", "Densities of states are of both spins, and are converged to about 5%, except beside narrow peaks and in dips. Those at the Fermi level are averaged over about 0.1 eV, so beside a steep edge they take in its tail.", "The rest of the states lies in shells that aren't named, such as most elements' outer s, or in no orbital, as between the atoms. Most metals' empty p shells aren't projected on, so their neighbours' counts and shares take in part of that weight.", "These states are calculated without spin–orbit coupling, which would split Sn 5p."], "values": {"filled_shells": {"Zr 4d": {"electrons_per_atom": 3.2, "centre_eV": -1.85, "lower_mark_eV": -5.9, "upper_mark_eV": -0.3}, "Ag 4d": {"electrons_per_atom": 9.8, "centre_eV": -5.04, "lower_mark_eV": -5.9, "upper_mark_eV": -3.8}, "Sn 5s": {"electrons_per_atom": 1.4, "centre_eV": -7.5, "lower_mark_eV": -9.9, "upper_mark_eV": -3.1}, "Sn 5p": {"electrons_per_atom": 2.8, "centre_eV": -2.96, "lower_mark_eV": -7.0, "upper_mark_eV": -0.7}}, "states_at_the_fermi_level_per_eV_per_atom": 0.47, "mean_states_per_eV_per_atom_in_ranges_from_the_fermi_level": {"−1.5 to 0 eV": 0.56, "−0.3 to 0 eV": 0.55, "0 to 0.3 eV": 0.32, "0 to 1.5 eV": 0.31}, "shares_at_the_fermi_level_percent": {"Zr 4d": 55, "Sn 5p": 30, "Ag 4d": 4, "Sn 5s": 3, "the rest": 9}, "states_at_the_fermi_level_per_eV_per_atom_of_its_element": {"Zr 4d": 1.03, "Ag 4d": 0.067, "Sn 5s": 0.028, "Sn 5p": 0.28}}, "structure": {"origin_choice": 2, "cell": {"a": 4.176, "c": 9.896}, "sites": [["Zr", "2c", 0.25, 0.25, 0.2659], ["Ag", "2a", 0.75, 0.25, 0], ["Sn", "2b", 0.75, 0.25, 0.5], ["Sn", "2c", 0.25, 0.25, 0.8031]], "relaxed_in": "r²SCAN", "starting_structure": "a calculated one from the Open Quantum Materials Database"}, "ground_state": {"method": "r²SCAN", "program": "our DFT code", "energy_above_hull_meV_per_atom": 18, "magnetic_order": "none"}, "notes_on_the_results": {"notes": ["Within 1.5 eV of the Fermi level the density of states, per eV and atom and averaged over about 0.1 eV, is highest (0.77) at the lower end of that range. Within 1.5 eV of the Fermi level it is lowest (0.19) at +0.40 eV."]}, "run_times": {"this_property": ["Our DFT code, r²SCAN single point with density of states (8 atoms, 324 k-points, 1,792-point k-mesh for the density of states): 14 s on 16 vCPUs (AMD EPYC)."]}}